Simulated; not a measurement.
{"formula": "HfZr4Zn5", "space_group": "P4/mmm", "property": "surface energy and work function", "of": {"face": "(1 0 1)", "termination": "ZrZn, with ZrZn at 0.65 Å and HfZn at 1.30 Å beneath it as cut"}, "method": {"name": "r²SCAN on a slab", "program": "dft", "known_error": "In our r²SCAN tests, work functions were 0.2 eV too low on average and up to 0.7 (37 faces of 16 crystals), and five elements' mean surface energies within 21% of measurement; compounds' are untested."}, "notes": ["The surface stress is rough: in our test on one face of a metal, it went from 0.8 to 1.9 N/m with the mesh and the thickness.", "The cut breaks 28.5 Zr–Zn (2.87 to 2.89 Å), 10.7 Zn–Zn (3.21 to 3.31 Å), 8.9 Zr–Zr (3.31 to 3.34 Å), 7.1 Hf–Zn (2.84 Å) and 1.8 Hf–Hf (3.31 Å) bonds per nm², for the two new faces together.", "The slab is bare and stoichiometric. A learned potential (PET-OMat) chose its cut and starting positions, from which r²SCAN relaxed it. A reconstruction may have been missed, and no other thickness was tried.", "The values leave out spin–orbit coupling."], "structure": {"cell": {"a": 3.309, "c": 16.619}, "sites": [["Hf", "1a", 0, 0, 0], ["Zr", "2g", 0, 0, 0.1985], ["Zr", "2g", 0, 0, 0.3994], ["Zn", "1d", 0.5, 0.5, 0.5], ["Zn", "2h", 0.5, 0.5, 0.0965], ["Zn", "2h", 0.5, 0.5, 0.299]], "relaxed_in": "r²SCAN", "starting_structure": "a calculated one from the Alexandria database", "slab": {"atoms": 40, "thickness_A": 13.0, "surface_cell": {"a": 3.31, "b": 16.95, "gamma": 90.0}}}, "values": {"surface_energy_J_per_m2": 2.04, "work_function_eV": 3.89, "tensile_surface_stress_averaged_over_directions_N_per_m": 2.5, "outer_atoms_move_out_from_slab_middle_A": {"Zr": -0.2, "Zn": -0.04}}, "ground_state": {"method": "r²SCAN", "program": "dft", "energy_above_hull_meV_per_atom": 6, "magnetic_order": "none"}, "run_times": {"this_property": ["The learned potential PET-OMat, first guess at the structure, which DFT may not use (10 atoms): 7 s on 4 vCPUs (AMD EPYC).", "The learned potential PET-OMat, screening and relaxations of candidate slabs, 3 runs (at most 112 atoms): from 37 s (1 face) to 3.1 min (15 faces) on 16 vCPUs (AMD EPYC), summing to 4.7 min.", "r²SCAN relaxation in a fixed cell, 4 runs (cell with vacuum): from 11 s (10 atoms, 121 k-points, 4 steps) to 71 s (40 atoms, 33 k-points, 7 steps) on 16 vCPUs, summing to 2.4 min.", "r²SCAN single point, 2 runs (10 atoms, 289 k-points, cell with vacuum): 90 to 91 s each on 4 vCPUs (Intel Xeon).", "r²SCAN single point, 5 runs: from 7 s (10 atoms, 1,156 k-points) to 2.6 min (40 atoms, 68 k-points, cell with vacuum) on 16 vCPUs, summing to 4.7 min.", "Together these used 3.4 vCPU-hours.", "These runs were for 4 cuts of its faces together."]}}